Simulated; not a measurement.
{"formula": "Na3Bi3PaTe8", "space_group": "R-3m", "property": "magnetic ground state among collinear orders", "method": {"name": "r²SCAN+rVV10", "program": "dft", "known_error": "On compounds of Ce, Yb and the actinides in our tests, it told rightly whether a magnet has a net moment or is an antiferromagnet in 29 of 41, and gave moments to 30 of 43 that have no magnetic order. Its competing phases and elements may have used any of our builds. Put on one zero, their energies agreed within 0.13 meV per atom in nine of ten, but about one magnetic run in fifty ended in another state."}, "notes": ["The moments are spins alone, and a site's is that within a sphere whose radius is about 0.4 of its atom's shortest bond.", "The values with spin–orbit coupling rest on a further run, with no atom moved and the spins started along c. All the others leave it out.", "Few compounds of Pa have been made, so a missing competing phase is likelier than usual.", "A partly filled 5f shell has several states in r²SCAN, and a calculation can end in one that is up to 0.1 eV per atom above the lowest, with another gap and another ranking of the magnetic orders.", "The moments on protactinium are the spins alone, without the orbital moment, which opposes the spin and is usually as large or larger. The real moments on protactinium, and their order, may be quite different, or they may vanish.", "With moments on an open 5f shell, the gap in r²SCAN+rVV10 was typically one to two thirds of HSE06's in our tests, both without spin–orbit coupling, which may narrow them.", "With spin–orbit coupling a gap in r²SCAN+rVV10 is usually too narrow, so it needn't be nearer the real one than the gap without."], "caution": "Some of these results are doubtful; see the notes after them.", "structure": {"cell": {"a": 8.902, "c": 22.448}, "sites": [["Na", "9d", 0.5, 0, 0.5], ["Bi", "9e", 0.5, 0, 0], ["Pa", "3a", 0, 0, 0], ["Te", "6c", 0, 0, 0.2528], ["Te", "18h", 0.1656, 0.8344, 0.0796]], "relaxed_in": "r²SCAN+rVV10", "starting_structure": "a calculated one from the Alexandria database"}, "values": {"magnetic_order": "antiferromagnetic", "kind_of_order_is_decided_in_this_method": false, "net_moment_μB_per_formula_unit": 0.0, "site_moments_μB": {"Pa": [1.07, -1.07]}, "with_spin_orbit": {"sizes_of_spin_moments_μB": {"Pa": 0.91}}, "without_it_on_the_same_k_points": {"sizes_of_spin_moments_μB": {"Pa": 1.07}}, "list_of_orders": [{"order": "the ground state's order (spins opposed in 2/3 of the Pa–Pa pairs at 8.91 Å and 2/3 at 9.06 Å)", "energy_meV_per_magnetic_atom": -245}, {"order": "spins opposed in 2/3 of the Pa–Pa pairs at 8.91 Å and 1/3 at 9.06 Å", "energy_meV_per_magnetic_atom": -245}, {"order": "parallel spins", "energy_meV_per_magnetic_atom": 0}, {"order": "spins opposed in none of the Pa–Pa pairs at 8.91 Å and all at 9.06 Å", "energy_meV_per_magnetic_atom": 0.5}]}, "ground_state": {"method": "r²SCAN+rVV10", "program": "dft", "energy_above_hull_meV_per_atom": 25}, "notes_on_the_results": {"notes": ["By their coarse meshes of k-points, the list's energies can be several meV off.", "The magnetic order is undecided, since the lowest states are too close to rank with confidence. One of them has a net moment of 1.0 μB per formula unit, and the values are for another. Spins are opposed in 2/3 of the Pa–Pa pairs at 8.90 Å and in 2/3 at 9.08 Å. The spins form alternating (012) layers, 6.4 Å apart. With its spins parallel, the net moment is 1.00 μB per formula unit, which counts the spin outside the spheres too.", "This is the lowest state found from seven collinear starts. The list's distances and energies, per Pa, are from rougher runs with fewer k-points, on the structure relaxed from parallel spins. With the two compared states relaxed and with the full k-points, this state lies 0.8 meV per Pa below parallel spins. The list leaves out the state without moments, which lies at +216. In the list, the states at 0 and +0.5 are metals.", "The starting structure's symmetry leaves electrons in a partly filled degenerate level, which this order's lower symmetry splits. Parallel spins weren't found with the same distortion, so the small difference between the two may hold more than a coupling of the spins.", "Spin–orbit coupling, which the search of orders leaves out, splits an f shell's levels by itself, so the real crystal may gain nothing by distorting.", "The list's differences are far larger than the final runs', so its states probably have other fillings of the orbitals, and those differences aren't couplings of the spins."]}}